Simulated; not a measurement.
{"series": "added O, on bare Pt(111)", "what_changes": "the coverage", "about": "These values are gathered from the members' own records, and the series may have further members that aren't given here. A pair of members is compared in the methods that have both. The methods disagree on it if two put it in opposite orders, each by more than any stated margin, and it's otherwise too close to tell if one is within that margin. Signs are counted likewise. A percentage is null where the mean size is within the margin. Agreement between methods doesn't show that they're right.", "quantities": [{"quantity": "the mean energy of 1/2 O₂(g) → O(surface), in eV", "methods_and_checks": ["r²SCAN+rVV10, on the lowest structures that a search on learned potentials and DFT's relaxations found. A mean or a change counts from the starting surface. RPBE and rev-vdW-DF2 are single points on the r²SCAN+rVV10 structures and lattice, and of those only rev-vdW-DF2 has dispersion. The cell keeps the untreated lattice, so a modified layer can be strained. Energies have no zero-point, thermal or spin–orbit terms, and none is a barrier. Against measurements, r²SCAN+rVV10 overbound atoms on metals by a mean 12% of their bonds (28% for halogens), where RPBE erred by 5%, and its shifts of levels were off by 38%. Both missed our marks."], "members": [{"member": "1.2 per nm², or 1/12 for each (1×1) cell of the unreconstructed face", "note": "The added atoms lie on the surface, and break none of its back bonds. Its own record lists a doubt.", "r²SCAN+rVV10": -1.34, "RPBE": -0.81, "rev-vdW-DF2": -1.3}, {"member": "3.7 per nm², or 1/4 for each (1×1) cell of the unreconstructed face", "note": "The added atoms lie on the surface, and break none of its back bonds. Its own record lists a doubt.", "r²SCAN+rVV10": -1.35, "RPBE": -0.8, "rev-vdW-DF2": -1.28}, {"member": "5.0 per nm², or 1/3 for each (1×1) cell of the unreconstructed face", "note": "The added atoms lie on the surface, and break none of its back bonds. Its own record lists a doubt.", "r²SCAN+rVV10": -1.22, "RPBE": -0.63, "rev-vdW-DF2": -1.13}, {"member": "7.5 per nm², or 1/2 for each (1×1) cell of the unreconstructed face", "note": "Back bonds broken in the cell: 8. Added atoms that lie beneath a neighbour: 0. Atoms other than H, N, O, S and halogens that lie over 1.2 Å from the starting places that they best match: 2 Pt (up to 1.5 Å; 1 lifted by over 1.5 Å, and at most 1.5). Its own record lists a doubt.", "r²SCAN+rVV10": -1.09, "RPBE": -0.61, "rev-vdW-DF2": -1.04}, {"member": "11.2 per nm², or 3/4 for each (1×1) cell of the unreconstructed face", "note": "Back bonds broken in the cell: 11. Added atoms that lie beneath a neighbour: 0. Atoms other than H, N, O, S and halogens that lie over 1.2 Å from the starting places that they best match: 3 Pt (up to 1.7 Å; 2 lifted by over 1.5 Å, and at most 1.7). Its own record lists a doubt.", "r²SCAN+rVV10": -1.0, "RPBE": -0.48, "rev-vdW-DF2": -0.93}, {"member": "15.0 per nm², or 1 for each (1×1) cell of the unreconstructed face", "note": "Back bonds broken in the cell: 22. Added atoms that lie beneath a neighbour: 4. Atoms other than H, N, O, S and halogens that lie over 1.2 Å from the starting places that they best match: 4 Pt (up to 2.1 Å; 4 lifted by over 1.5 Å, and at most 2.1). Its own record lists a doubt.", "r²SCAN+rVV10": -0.91, "RPBE": -0.4, "rev-vdW-DF2": -0.85}, {"member": "22.5 per nm², or 3/2 for each (1×1) cell of the unreconstructed face", "note": "Back bonds broken in the cell: 37. Added atoms that lie beneath a neighbour: 8. Atoms other than H, N, O, S and halogens that lie over 1.2 Å from the starting places that they best match: 9 Pt (up to 3.2 Å; 9 lifted by over 1.5 Å, and at most 2.4). With so many moved, another matching of the atoms could give far fewer broken and new bonds. Its own record lists a doubt.", "r²SCAN+rVV10": -0.85, "RPBE": -0.45, "rev-vdW-DF2": -0.81}, {"member": "30.0 per nm², or 2 for each (1×1) cell of the unreconstructed face", "note": "Back bonds broken in the cell: 42. Added atoms that lie beneath a neighbour: 9. Atoms other than H, N, O, S and halogens that lie over 1.2 Å from the starting places that they best match: 9 Pt (up to 3.3 Å; 9 lifted by over 1.5 Å, and at most 2.9). With so many moved, another matching of the atoms could give far fewer broken and new bonds. Its own record lists a doubt.", "r²SCAN+rVV10": -0.89, "RPBE": -0.48, "rev-vdW-DF2": -0.86}], "agreement": {"margin": 0.03, "all methods": {"on_each_member's_sign": {"agree": 8, "disagree": 0}, "on_each_pair's_order": {"agree": 21, "disagree": 1, "too_close_to_tell": 6}}, "RPBE against r²SCAN+rVV10": {"on_each_member's_sign": {"agree": 8, "disagree": 0}, "on_each_pair's_order": {"agree": 21, "disagree": 1, "too_close_to_tell": 6}, "mean_difference": 0.499, "mean_absolute_difference_as_percent_of_the_mean_size": 46.1, "mean_absolute_difference_in_changes_between_members_as_percent_of_their_mean_size": 32.3}, "rev-vdW-DF2 against r²SCAN+rVV10": {"on_each_member's_sign": {"agree": 8, "disagree": 0}, "on_each_pair's_order": {"agree": 26, "disagree": 0, "too_close_to_tell": 2}, "mean_difference": 0.0563, "mean_absolute_difference_as_percent_of_the_mean_size": 5.2, "mean_absolute_difference_in_changes_between_members_as_percent_of_their_mean_size": 9.9}}}, {"quantity": "the change of the work function, in eV", "methods_and_checks": [{"for": ["1.2 per nm², or 1/12 for each (1×1) cell of the unreconstructed face", "3.7 per nm², or 1/4 for each (1×1) cell of the unreconstructed face", "5.0 per nm², or 1/3 for each (1×1) cell of the unreconstructed face"], "about": "r²SCAN+rVV10, on the lowest structures that a search on learned potentials and DFT's relaxations found. A mean or a change counts from the starting surface. RPBE and rev-vdW-DF2 are single points on the r²SCAN+rVV10 structures and lattice, and of those only rev-vdW-DF2 has dispersion. The cell keeps the untreated lattice, so a modified layer can be strained. Energies have no zero-point, thermal or spin–orbit terms, and none is a barrier. Against measurements, r²SCAN+rVV10 overbound atoms on metals by a mean 12% of their bonds (28% for halogens), where RPBE erred by 5%, and its shifts of levels were off by 38%. Both missed our marks."}, {"for": ["7.5 per nm², or 1/2 for each (1×1) cell of the unreconstructed face", "11.2 per nm², or 3/4 for each (1×1) cell of the unreconstructed face", "15.0 per nm², or 1 for each (1×1) cell of the unreconstructed face", "22.5 per nm², or 3/2 for each (1×1) cell of the unreconstructed face", "30.0 per nm², or 2 for each (1×1) cell of the unreconstructed face"], "about": "r²SCAN+rVV10, on the lowest structures that a search on learned potentials and DFT's relaxations found. A mean or a change counts from the starting surface. RPBE and rev-vdW-DF2 are single points on the r²SCAN+rVV10 structures and lattice, and of those only rev-vdW-DF2 has dispersion. The cell keeps the untreated lattice, so a modified layer can be strained. Energies have no zero-point, thermal or spin–orbit terms, and none is a barrier. Against measurements, r²SCAN+rVV10 overbound atoms on metals by a mean 12% of their bonds (28% for halogens), where RPBE erred by 5%, and its shifts of levels were off by 38%. Both missed our marks. A rebuilt layer's shift of levels depends on the structure that its search ended in, which all the methods share. In 76 such layers a second search moved it by a mean 22% (0.24 eV) in r²SCAN+rVV10, and by up to 2 eV, with a change of sign. It moved 78 plain overlayers' shifts by a mean 4%, and seven of those by 0.05 to 0.5 eV."}], "members": [{"member": "1.2 per nm², or 1/12 for each (1×1) cell of the unreconstructed face", "note": "Its own record lists a doubt.", "r²SCAN+rVV10": 0.07, "RPBE": 0.04, "rev-vdW-DF2": 0.04}, {"member": "3.7 per nm², or 1/4 for each (1×1) cell of the unreconstructed face", "note": "Its own record lists a doubt.", "r²SCAN+rVV10": 0.18, "RPBE": 0.12, "rev-vdW-DF2": 0.11}, {"member": "5.0 per nm², or 1/3 for each (1×1) cell of the unreconstructed face", "note": "Its own record lists a doubt.", "r²SCAN+rVV10": 0.27, "RPBE": 0.19, "rev-vdW-DF2": 0.19}, {"member": "7.5 per nm², or 1/2 for each (1×1) cell of the unreconstructed face", "note": "Its own record lists a doubt.", "r²SCAN+rVV10": 0.51, "RPBE": 0.41, "rev-vdW-DF2": 0.39}, {"member": "11.2 per nm², or 3/4 for each (1×1) cell of the unreconstructed face", "note": "Its own record lists a doubt.", "r²SCAN+rVV10": 0.68, "RPBE": 0.56, "rev-vdW-DF2": 0.54}, {"member": "15.0 per nm², or 1 for each (1×1) cell of the unreconstructed face", "note": "Its own record lists a doubt.", "r²SCAN+rVV10": 0.48, "RPBE": 0.37, "rev-vdW-DF2": 0.36}, {"member": "22.5 per nm², or 3/2 for each (1×1) cell of the unreconstructed face", "note": "Its own record lists a doubt.", "r²SCAN+rVV10": 0.43, "RPBE": 0.37, "rev-vdW-DF2": 0.37}, {"member": "30.0 per nm², or 2 for each (1×1) cell of the unreconstructed face", "note": "Its own record lists a doubt.", "r²SCAN+rVV10": 0.03, "RPBE": 0.03, "rev-vdW-DF2": 0.05}], "agreement": {"margin": 0.03, "all methods": {"on_each_member's_sign": {"agree": 7, "disagree": 0, "too_close_to_tell": 1}, "on_each_pair's_order": {"agree": 24, "disagree": 0, "too_close_to_tell": 4}}, "RPBE against r²SCAN+rVV10": {"on_each_member's_sign": {"agree": 7, "disagree": 0, "too_close_to_tell": 1}, "on_each_pair's_order": {"agree": 25, "disagree": 0, "too_close_to_tell": 3}, "mean_difference": -0.07, "mean_absolute_difference_as_percent_of_the_mean_size": 21.1, "mean_absolute_difference_in_changes_between_members_as_percent_of_their_mean_size": 17.7}, "rev-vdW-DF2 against r²SCAN+rVV10": {"on_each_member's_sign": {"agree": 7, "disagree": 0, "too_close_to_tell": 1}, "on_each_pair's_order": {"agree": 24, "disagree": 0, "too_close_to_tell": 4}, "mean_difference": -0.075, "mean_absolute_difference_as_percent_of_the_mean_size": 24.2, "mean_absolute_difference_in_changes_between_members_as_percent_of_their_mean_size": 22.5}}}, {"quantity": "the energy to take off Pt(g), in eV", "methods_and_checks": ["r²SCAN+rVV10. Each value is one local removal from the lowest structure that a search found, with ligands from within 5 Å. What stays behind was only relaxed, so a value is an upper bound, and can jump by several eV between members with the atom that was within reach and how well its hole heals. All the methods share those structures, so their agreement doesn't make such a jump a trend in etching. None has been checked against a measurement. RPBE and rev-vdW-DF2 are single points on the r²SCAN+rVV10 structures and lattice, and of those only rev-vdW-DF2 has dispersion. The cell keeps the untreated lattice, so a modified layer can be strained. Energies have no zero-point, thermal or spin–orbit terms, and none is a barrier."], "members": [{"member": "1.2 per nm², or 1/12 for each (1×1) cell of the unreconstructed face", "note": "Bonds cut: 9 Pt–Pt and 1 Pt–O. With the rest in its lowest known form it would be 7.15 eV in r²SCAN+rVV10. Its own record lists a doubt.", "r²SCAN+rVV10": 7.26, "RPBE": 5.59, "rev-vdW-DF2": 6.87}, {"member": "3.7 per nm², or 1/4 for each (1×1) cell of the unreconstructed face", "note": "Bonds cut: 9 Pt–Pt and 1 Pt–O. Its own record lists a doubt.", "r²SCAN+rVV10": 7.09, "RPBE": 5.44, "rev-vdW-DF2": 6.73}, {"member": "5.0 per nm², or 1/3 for each (1×1) cell of the unreconstructed face", "note": "Bonds cut: 9 Pt–Pt and 2 Pt–O. Its own record lists a doubt.", "r²SCAN+rVV10": 6.77, "RPBE": 4.92, "rev-vdW-DF2": 6.32}, {"member": "7.5 per nm², or 1/2 for each (1×1) cell of the unreconstructed face", "note": "Bonds cut: 5 Pt–Pt and 2 Pt–O. Its own record lists a doubt.", "r²SCAN+rVV10": 6.65, "RPBE": 4.84, "rev-vdW-DF2": 6.22}, {"member": "11.2 per nm², or 3/4 for each (1×1) cell of the unreconstructed face", "note": "Bonds cut: 8 Pt–Pt and 2 Pt–O. Its own record lists a doubt.", "r²SCAN+rVV10": 6.57, "RPBE": 4.73, "rev-vdW-DF2": 6.15}, {"member": "15.0 per nm², or 1 for each (1×1) cell of the unreconstructed face", "note": "Bonds cut: 7 Pt–Pt and 2 Pt–O. Its own record lists a doubt.", "r²SCAN+rVV10": 6.87, "RPBE": 5.31, "rev-vdW-DF2": 6.6}, {"member": "22.5 per nm², or 3/2 for each (1×1) cell of the unreconstructed face", "note": "Bonds cut: 5 Pt–Pt and 1 Pt–O. Its own record lists a doubt.", "r²SCAN+rVV10": 5.4, "RPBE": 4.46, "rev-vdW-DF2": 5.22}, {"member": "30.0 per nm², or 2 for each (1×1) cell of the unreconstructed face", "note": "Bonds cut: 6 Pt–O. Its own record lists a doubt.", "r²SCAN+rVV10": 8.99, "RPBE": 6.67, "rev-vdW-DF2": 8.25}], "agreement": {"margin": 0.03, "all methods": {"on_each_member's_sign": {"agree": 8, "disagree": 0}, "on_each_pair's_order": {"agree": 28, "disagree": 0}}, "RPBE against r²SCAN+rVV10": {"on_each_member's_sign": {"agree": 8, "disagree": 0}, "on_each_pair's_order": {"agree": 28, "disagree": 0}, "mean_difference": -1.71, "mean_absolute_difference_as_percent_of_the_mean_size": 24.5, "mean_absolute_difference_in_changes_between_members_as_percent_of_their_mean_size": 39.4}, "rev-vdW-DF2 against r²SCAN+rVV10": {"on_each_member's_sign": {"agree": 8, "disagree": 0}, "on_each_pair's_order": {"agree": 28, "disagree": 0}, "mean_difference": -0.405, "mean_absolute_difference_as_percent_of_the_mean_size": 5.8, "mean_absolute_difference_in_changes_between_members_as_percent_of_their_mean_size": 16.9}}}, {"quantity": "the energy to take off PtO₂(g), in eV", "methods_and_checks": ["r²SCAN+rVV10. Each value is one local removal from the lowest structure that a search found, with ligands from within 5 Å. What stays behind was only relaxed, so a value is an upper bound, and can jump by several eV between members with the atom that was within reach and how well its hole heals. All the methods share those structures, so their agreement doesn't make such a jump a trend in etching. None has been checked against a measurement. RPBE and rev-vdW-DF2 are single points on the r²SCAN+rVV10 structures and lattice, and of those only rev-vdW-DF2 has dispersion. The cell keeps the untreated lattice, so a modified layer can be strained. Energies have no zero-point, thermal or spin–orbit terms, and none is a barrier."], "members": [{"member": "3.7 per nm², or 1/4 for each (1×1) cell of the unreconstructed face", "note": "Bonds cut: 9 Pt–Pt and 6 Pt–O. It had none of its 2 ligands, and took 2 from other atoms. Its own record lists a doubt.", "r²SCAN+rVV10": 5.64, "RPBE": 3.1, "rev-vdW-DF2": 4.71}, {"member": "5.0 per nm², or 1/3 for each (1×1) cell of the unreconstructed face", "note": "Bonds cut: 9 Pt–Pt and 5 Pt–O. It had 1 of its 2 ligands, and took 1 from other atoms. Its own record lists a doubt.", "r²SCAN+rVV10": 5.1, "RPBE": 2.41, "rev-vdW-DF2": 4.12}, {"member": "7.5 per nm², or 1/2 for each (1×1) cell of the unreconstructed face", "note": "Bonds cut: 5 Pt–Pt and 4 Pt–O. It had 2 of its 2 ligands already. With the rest in its lowest known form it would be 4.22 eV in r²SCAN+rVV10. Its own record lists a doubt.", "r²SCAN+rVV10": 5.05, "RPBE": 2.57, "rev-vdW-DF2": 4.11}, {"member": "11.2 per nm², or 3/4 for each (1×1) cell of the unreconstructed face", "note": "Bonds cut: 5 Pt–Pt and 4 Pt–O. It had 2 of its 2 ligands already. Its own record lists a doubt.", "r²SCAN+rVV10": 3.87, "RPBE": 1.1, "rev-vdW-DF2": 2.94}, {"member": "15.0 per nm², or 1 for each (1×1) cell of the unreconstructed face", "note": "Bonds cut: 6 Pt–O and 2 Pt–Pt. It had 2 of its 2 ligands already. Its own record lists a doubt.", "r²SCAN+rVV10": 4.69, "RPBE": 1.98, "rev-vdW-DF2": 3.75}, {"member": "22.5 per nm², or 3/2 for each (1×1) cell of the unreconstructed face", "note": "Bonds cut: 8 Pt–O. It had 2 of its 2 ligands already. Its own record lists a doubt.", "r²SCAN+rVV10": 5.79, "RPBE": 3.39, "rev-vdW-DF2": 4.66}, {"member": "30.0 per nm², or 2 for each (1×1) cell of the unreconstructed face", "note": "Bonds cut: 8 Pt–O. It had 2 of its 2 ligands already. Its own record lists a doubt.", "r²SCAN+rVV10": 7.85, "RPBE": 4.6, "rev-vdW-DF2": 6.57}], "agreement": {"margin": 0.03, "all methods": {"on_each_member's_sign": {"agree": 7, "disagree": 0}, "on_each_pair's_order": {"agree": 19, "disagree": 2}}, "RPBE against r²SCAN+rVV10": {"on_each_member's_sign": {"agree": 7, "disagree": 0}, "on_each_pair's_order": {"agree": 20, "disagree": 1}, "mean_difference": -2.69, "mean_absolute_difference_as_percent_of_the_mean_size": 49.6, "mean_absolute_difference_in_changes_between_members_as_percent_of_their_mean_size": 22.4}, "rev-vdW-DF2 against r²SCAN+rVV10": {"on_each_member's_sign": {"agree": 7, "disagree": 0}, "on_each_pair's_order": {"agree": 19, "disagree": 1, "too_close_to_tell": 1}, "mean_difference": -1.02, "mean_absolute_difference_as_percent_of_the_mean_size": 18.8, "mean_absolute_difference_in_changes_between_members_as_percent_of_their_mean_size": 10.1}}}]}